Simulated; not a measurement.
{"formula": "BiMg2InO6", "space_group": "R3", "property": "band gap under pressure", "method": {"name": "r²SCAN, from cells of slightly less and more volume with the shape and atoms relaxed, at 0 K", "program": "dft", "known_error": "In our tests of r²SCAN on nine mostly stiff crystals without moments, the gap's dE/d ln V was on average 1.0 eV from the measured one and its dE/dP 7 meV per GPa, though a soft crystal's error per GPa can be many times that."}, "notes": ["The slopes leave out spin–orbit coupling, which can change them.", "The remaining notes are on the crystal's structure and ground state.", "The gap of an oxide of Zn, Cd, In or tetravalent Sn in r²SCAN is often half the real one."], "values": {"gap_slope_with_pressure_meV_per_GPa": 29.3, "gap_slope_with_log_volume_eV": -4.29, "least_direct_gap_slope_with_log_volume_eV": -4.21, "hydrostatic_bulk_modulus_GPa": 147}, "structure": {"cell": {"a": 5.339, "c": 14.292}, "sites": [["Bi", "3a", 0, 0, 0], ["Mg", "3a", 0, 0, 0.2075], ["Mg", "3a", 0, 0, 0.7063], ["In", "3a", 0, 0, 0.4935], ["O", "9b", 0.0332, 0.3615, 0.2709], ["O", "9b", 0.0457, 0.6826, 0.7693]], "relaxed_in": "r²SCAN", "starting_structure": "a calculated one from the Alexandria database"}, "ground_state": {"method": "r²SCAN", "program": "dft", "energy_above_hull_meV_per_atom": 0, "band_gap_eV": 1.74, "band_gap_with_spin_orbit_eV": 1.76, "magnetic_order": "none"}, "notes_on_the_results": {"notes": ["With 2% less and more volume (steps of 0.02 in ln V), and the shape and atoms relaxed, the pressure changes by +3.05 and −2.82 GPa, which is a bulk modulus of 147 GPa. Each 1% of volume changes a by 0.29% and c by 0.41%.", "The r²SCAN gap changes by +85 meV when squeezed and by −87 meV when stretched, so dE/d ln V is −4.29 eV and dE/dP is 29.3 meV per GPa.", "The least direct gap changes by +83 meV when squeezed and by −85 meV when stretched, so its dE/d ln V is −4.21 eV and its dE/dP is 28.7 meV per GPa."]}, "run_times": {"this_property": ["r²SCAN relaxation in a fixed cell, 5 runs (10 atoms, 7×7×7 k-mesh): from 10 s (2 steps) to 16 s (5 steps) on 16 vCPUs (AMD EPYC), summing to 65 s.", "r²SCAN single point with band energies, 3 runs (10 atoms, 98 k-points, bands at 52 k-points): 12 s each on 4 vCPUs (AMD EPYC), summing to 36 s.", "Together these used 20 vCPU-minutes."]}}